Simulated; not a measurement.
{"formula": "TiV2Sn", "space_group": "P4_2/mmc", "property": "optical response and colour of a metal", "method": {"name": "r²SCAN", "program": "dft", "known_error": "In our tests on 21 metals, its reflectance near 633 nm missed the measured one by 4 percentage points in the median, but by 19 to 28 in copper, TiN and AuAl₂, and in an earlier test by 38 in VN."}, "notes": ["The spectrum is that of independent particles, without local fields or spin–orbit coupling. The free electrons' damping isn't calculated, but taken as 0.1 eV. The transitions between bands are smeared by 0.1 eV, and their lifetimes, which would smooth peaks and dips, are left out.", "A reflectance is a flat surface's at normal incidence, and the colour is that of its mirror reflection in daylight. They and ε are means over polarisations. The film is free-standing and has that mean ε, and the sunlight is AM1.5G. The sphere is far smaller than the wavelength, and a value for a range is a mean over photon energy.", "These are the figures of the magnetic order that is given, and can change much with that order. The plasma energy and colour can be far off if the moments are false. Its magnetic order, with its orbitals, has less symmetry than the structure, and so adds to any difference between polarisations. Domains, or warmth, would average that part out.", "The lowest plasmon is taken as the first energy at which ε₁ rises through zero with an ε₂ under 2, or under 5 if that zero is sharp. The strongest peak of energy loss can lie far higher. Over 8 eV ε₁ often grazes zero, so the plasmon can be many eV wide, and another zero could have counted. Its energy hasn't been tested against measurement.", "The remaining notes are on the crystal's structure and ground state.", "r²SCAN can give a metal moments that are too large, or that the real one lacks, and can choose the wrong order.", "r²SCAN's large moments on V made several metals' volumes over 5% too large in our tests."], "caution": "The crystal's structure or ground state is in some doubt; see the notes after the results.", "values": {"unscreened_plasma_energy_of_free_electrons_eV": 1.79, "polarisation_of_plasmon_and_onset": "along c", "lowest_plasmon_eV": 17.25, "interband_onset_eV": null, "reflectance_percent": {"450 nm": 50, "550 nm": 54, "633 nm": 54, "650 nm": 53}, "permittivity_at_633_nm": {"ε1": 4.7, "ε2": 23}, "interband_ε2": {"0.5 eV": 52, "0.75 eV": 37, "1 eV": 35, "1.25 eV": 32, "1.5 eV": 28, "2 eV": 23, "3 eV": 17, "5 eV": 8.4}, "colour_CIELAB": {"L*": 78, "a*": -1, "b*": 3, "C*": 4}, "sunlight_absorbed_by_an_opaque_piece_percent": 44, "daylight_through_a_10_nm_film_percent": 20, "width_of_hyperbolic_range_eV": null, "absorption_of_a_small_sphere_in_water_um2_per_um3": {"400 to 700 nm": 13, "700 to 1350 nm": 4.4}, "mean_interband_ε2_from_800_to_2500_nm": 36}, "structure": {"cell": {"a": 5.107, "c": 5.141}, "sites": [["Ti", "2e", 0, 0, 0.25], ["V", "4k", 0.2436, 0.5, 0.5], ["Sn", "2c", 0, 0.5, 0]], "relaxed_in": "r²SCAN", "starting_structure": "a calculated one from the Open Quantum Materials Database"}, "ground_state": {"method": "r²SCAN", "program": "dft", "energy_above_hull_meV_per_atom": 118, "magnetic_order": "antiferromagnetic"}, "notes_on_the_results": {"notes": ["The free electrons' plasma energy is 1.79 eV (1.7 across c and 2.0 along c). The plasmon is given for light polarised along c, where the crystal conducts best. That polarisation's ε₁ first rises through zero at 0.29 eV, but with an ε₂ of 139 that is too damped to count as a plasmon. The lowest zero that is sharp, or has little loss, is the plasmon at 17.25 eV.", "For light polarised along c, the ε₂ of the transitions between bands is already over 1 at 0.3 eV, the lowest energy that is looked at, so no onset is given. A clear window, in which it stays under 1 just above the plasmon, is looked for only where the plasmon lies under 5 eV.", "At 633 nm, by axis, ε is 7.5 + 23i across c and −0.71 + 22i along c. Depending on the polarisation, the reflectance runs from 51 to 56%, a contrast of 5 points.", "The absorption of a small sphere of it in water has no strong, clear peak between 0.5 and 5 eV, but rises to 58 μm² per μm³ by 5 eV. The sphere's plasmon needs ε₁ near −3.5 and a small ε₂.", "From 1.91 eV to 3.11 eV, ε₁ is negative for one polarisation and positive for another, and that is the widest of several such stretches. But to count as hyperbolic it has to be larger in size than ε₂ in both, and no such range is 0.05 eV wide. Within that stretch it comes nearest at 2.86 eV, where ε is −0.37 + 18i across c and 3.4 + 16i along c.", "The order of its spins splits polarisations that the structure makes alike, so its contrast between polarisations and any hyperbolic range may owe something to that order, and aren't given as values.", "The remaining notes are on the crystal's structure and ground state.", "The crystal lies 118 meV per atom above another structure of this formula, one from our own calculations in space group Fm-3m.", "In its magnetic order, a distortion strains the crystal by up to 1.6% and shifts atoms by up to 0.08 Å, which is averaged out in the structure that is given."]}, "run_times": {"this_property": ["r²SCAN single point with independent-particle optics (8 atoms, 640 k-points, 320-point k-mesh for the optics, 124 bands, k·p interpolation between the k-points, spin-polarised): 97 s on 16 vCPUs (Intel Xeon)."]}}